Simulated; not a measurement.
{"formula": "CsCaGaS3", "space_group": "Cmcm", "property": "orbital make-up of the electronic states", "method": {"name": "r²SCAN+rVV10, with Löwdin's projections of the states", "program": "our DFT code", "known_error": "In our tests on 61 crystals, our DFT code and VASP agreed within 0.05 eV on a centre and 1 point on a share nine times in ten, but another choice of orbitals often changes a share by 10 to 60% of itself, and typically moves a centre by 0.1 eV, or by 0.3 for an early metal's d and 0.7 for a metal's p."}, "notes": ["Our DFT code projects the states on free atoms' orbitals, made orthogonal by Löwdin's method, and our own script averages over energy, so counts and shares are approximate.", "A shell's centre is the mean energy of the middle 80% of its filled states, over all its element's atoms, and its marks are the means around their 10% and 90% points. Its count includes its share of the bonds, so a formally empty shell has one too.", "Energies are from the valence-band top, and states are counted down to −17 eV. A shell may have gaps between its marks, so its centre is a mean and needn't be a level. Weight in a distant band can pull a mark far out, and the centre too.", "The shares of the highest filled and the lowest empty state are means over any states that are degenerate with them. Those within 0.3 eV can differ, since a flatter band nearby can outweigh that state.", "The rest of the states lies in shells that aren't named, such as most elements' outer s, or in no orbital, as between the atoms. Most metals' empty p shells aren't projected on, so their neighbours' counts and shares take in part of that weight.", "The empty d shell of Ca is projected on for the shares, and not for the counts.", "The empty d shell of Cs isn't projected on, so the other atoms' shares take in part of that weight.", "The d shell of Ca is wide enough to take in part of the neighbours' states, so its weight in the filled states can be too high.", "These states are calculated without spin–orbit coupling, which would split Cs 5p.", "The remaining notes are on the crystal's structure and ground state.", "The gap in r²SCAN+rVV10 is typically 20 to 30% too narrow, by our tests."], "values": {"filled_shells": {"Cs 5p": {"electrons_per_atom": 6.0, "centre_eV": -7.6, "lower_mark_eV": -8.0, "upper_mark_eV": -7.3}, "Ga 4s": {"electrons_per_atom": 1.0, "centre_eV": -7.13, "lower_mark_eV": -12.7, "upper_mark_eV": -4.8}, "Ga 4p": {"electrons_per_atom": 1.8, "centre_eV": null, "lower_mark_eV": null, "upper_mark_eV": -2.0}, "S 3p": {"electrons_per_atom": 5.0, "centre_eV": -1.59, "lower_mark_eV": -3.8, "upper_mark_eV": -0.5}}, "shares_within_0.3_eV_of_the_valence_band_top_percent": {"S 3p": 96, "Ca 3d": 1, "Ga 4p": 1, "the rest": 3}, "shares_within_0.3_eV_of_the_conduction_band_bottom_percent": {"Ga 4s": 28, "Ga 4p": 22, "S 3p": 20, "Ca 3d": 4, "the rest": 26}, "shares_of_the_highest_filled_state_percent": {"S 3p": 97, "Ga 4p": 1, "the rest": 2}, "shares_of_the_lowest_empty_state_percent": {"Ga 4s": 29, "S 3p": 16, "Ga 4p": 15, "Ca 3d": 6, "the rest": 35}}, "structure": {"cell": {"a": 3.965, "b": 15.426, "c": 10.875}, "sites": [["Cs", "4c", 0, 0.2657, 0.25], ["Ca", "4a", 0, 0, 0], ["Ga", "4c", 0, 0.5473, 0.25], ["S", "4c", 0, 0.955, 0.25], ["S", "8f", 0, 0.3813, 0.5725]], "relaxed_in": "r²SCAN+rVV10", "starting_structure": "a calculated one from the Open Quantum Materials Database"}, "ground_state": {"method": "r²SCAN+rVV10", "program": "our DFT code", "energy_above_hull_meV_per_atom": 59, "magnetic_order": "none"}, "notes_on_the_results": {"notes": ["Part of Ga 4p lies far down, among the s bands, which pull its lower mark down to −11.8 eV, and can pull its centre too, which comes out at −5.61 eV, so neither is given as a value.", "The highest energy at which Cs 5p holds most of the states is −7.13 eV, and the next band begins 1.15 eV above that."]}, "run_times": {"this_property": ["Our DFT code, r²SCAN+rVV10 single point with density of states, 2 runs (12 atoms, 147 k-points, 1,125-point k-mesh for the density of states): 16 to 80 s each on 16 vCPUs.", "Of these, the runs added for the analysis of the shells (methods run: r²SCAN+rVV10) used 4.3 vCPU-minutes.", "Of these, the runs added for the analysis of the band edges (methods run: r²SCAN+rVV10) used 21 vCPU-minutes.", "A calculation may also rest on runs that weren't added for it."]}}